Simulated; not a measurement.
{"formula": "MgCoRuSn", "space_group": "F-43m", "property": "altermagnetism and spin splitting", "method": {"name": "r²SCAN", "program": "dft", "known_error": "Its classing of a given order agreed with a second analysis for all 137 antiferromagnets in our tests, so it is as sure as the calculated order and structure."}, "notes": ["In the calculated order, spins are opposed in half of the Co–Co pairs at 4.40 Å and in all at 6.22 Å. The real crystal's pattern can be another.", "The values leave out spin–orbit coupling.", "The remaining notes are on the crystal's structure and ground state.", "r²SCAN puts the magnetic metals Cr, Fe and Co too low in energy beside many of their compounds, so one that has been made can seem unstable, most of all where that element is among its competing phases.", "r²SCAN can give a metal moments that are too large, or that the real one lacks, and can choose the wrong order."], "structure": {"cell": {"a": 6.22}, "sites": [["Mg", "4a", 0, 0, 0], ["Co", "4c", 0.25, 0.25, 0.25], ["Ru", "4d", 0.75, 0.75, 0.75], ["Sn", "4b", 0.5, 0.5, 0.5]], "relaxed_in": "r²SCAN", "starting_structure": "a calculated one from the Open Quantum Materials Database"}, "values": {"is_altermagnet": false, "largest_spin_moment_within_a_sphere_μB": 1.26}, "ground_state": {"method": "r²SCAN", "program": "dft", "energy_above_hull_meV_per_atom": 94, "magnetic_order": "antiferromagnetic"}, "notes_on_the_results": {"notes": ["It isn't an altermagnet, since a translation takes one spin's atoms to the other's, which makes the two spins' bands the same at every k-point. None of the orders that were searched is one."]}}